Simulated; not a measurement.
{"formula": "CsCdInTe3", "space_group": "C2/c", "property": "the band gap in LAK, TASK, mTASK or HLE17, semilocal stand-ins for a hybrid", "method": {"name": "a meta-GGA made for gaps, starting from the crystal as relaxed in r²SCAN+rVV10", "program": "VASP 6.6.1", "settings": {"functional": "TASK"}, "run_in": "TASK", "in_general": "Each meta-GGA is self-consistent on the ground state's structure and magnetic order, without spin–orbit coupling. Against measured gaps, our mean signed errors for s–p semiconductors and for insulators over 4.5 eV were: TASK +0.1 and −0.5 eV, mTASK +0.4 and +0.5, LAK −0.2 and −2.4, HLE17 −0.3 and −1.7, and r²SCAN −0.6 and −2.5. All were low for oxides with empty d shells, and TASK averaged −0.7 in oxides and fluorides. VASP gives the levels, and our own scripts find the band edges. Any check in GPAW calls Libxc through a wrapper of our own for LAK and HLE17, and makes some of its PAW files afresh."}, "structure": {"cell": {"a": 12.591, "b": 12.591, "c": 24.51, "beta": 97.37}, "sites": [["Cs", "8f", 0.0814, 0.312, 0.0769], ["Cs", "8f", 0.1679, 0.0628, 0.4232], ["Cd", "4e", 0, 0.4394, 0.25], ["Cd", "4e", 0, 0.9353, 0.25], ["Cd", "8f", 0.2479, 0.3126, 0.75], ["In", "8f", 0.0321, 0.3127, 0.8785], ["In", "8f", 0.2181, 0.0626, 0.6218], ["Te", "8f", 0.0753, 0.1877, 0.5509], ["Te", "8f", 0.097, 0.0727, 0.1792], ["Te", "8f", 0.1179, 0.4482, 0.6791], ["Te", "8f", 0.1324, 0.3021, 0.3208], ["Te", "8f", 0.1532, 0.1771, 0.8209], ["Te", "8f", 0.1746, 0.4376, 0.9492]], "relaxed_in": "r²SCAN+rVV10", "starting_structure": "a measured one from the Crystallography Open Database"}, "values": {"band_gap_in_TASK_in_eV": 2.41, "excess_of_the_least_direct_gap_over_the_band_gap_in_TASK_in_eV": 0}, "notes_on_the_results": {"notes": ["Band gap in TASK, by VASP, on the structure that r²SCAN+rVV10 gave: 2.41 eV, direct, at Γ.", "Band gap in r²SCAN+rVV10 itself, by our DFT code in the ground state: 1.73 eV, direct, at Γ."]}, "run_times": {"this_calculation": ["VASP, TASK ground state and band-edge search (48 atoms, 9 k-points): 1.7 h on 60 vCPUs (Intel Xeon)."]}}